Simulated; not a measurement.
{"formula": "Ba2SiSe4", "space_group": "P2_1/m", "property": "point defect", "of": {"defect": "Tm on Ba's site", "site": ["Ba", "2e", 0.2088, 0.25, 0.0415]}, "method": {"name": "r²SCAN+rVV10 supercell at one k-point, searched from several starting structures in PBEsol, corrected for its size, and set against HSE06's band edges, with the 4f electrons of Tm held in the core, as many as Tm³⁺ has", "program": "VASP 6.6.1, with our DFT code for the band edges and the permittivity, and pydefect 0.10.1 for the correction", "known_error": "This sort of defect wasn't checked systematically, but donors' levels deeper than 0.1 eV were 0.4 eV from measured ones on average, and anion vacancies' 0.6 eV; any level at which the 4f shell of Tm gains or loses an electron is missing, and so is any charge that needs one; formation energies were 0.5 eV off for Schottky and Frenkel pairs, nearly all in halides, and a like calculation of neutral oxygen vacancies was 0.8 eV off."}, "notes": ["Charges from +1 to −3 were calculated, in a supercell of 56 atoms whose images lie 11.8 Å apart. There, at one mean-value k-point, away from Γ, VASP relaxed 22 defect structures with PBEsol, and then, with r²SCAN+rVV10, the best at each charge that the defect held. A relaxation stops, often at its first step in the second functional, once it is predicted to gain under 4 meV more in the first or 8 meV in the second, and that gain is counted. One that runs out of steps may have up to 50 meV left. The size correction (after Kumagai and Oba) uses a static permittivity of 10.3 to 18.2 by axis. Of two sites it is on the one that is lowest at a charge of +1, by 0.36 eV in PBEsol. Its other charges were started only there, and on another site its levels may differ.", "The competing phases have Tm only as trivalent, so a real phase with another valence could raise the defect's least cost.", "The remaining notes are on the crystal's structure and ground state.", "The gap in r²SCAN+rVV10 is typically 20 to 30% too narrow, by our tests."], "caution": "Some of these results are doubtful; see the notes after them.", "values": {"host_band_gap_eV": 3.25, "stable_charges": null, "transition_levels": [{"charges": "+1/0", "above_valence_band_eV": null, "below_conduction_band_eV": null}, {"charges": "0/-1", "above_valence_band_eV": null, "below_conduction_band_eV": null}, {"charges": "-1/-3", "above_valence_band_eV": 2.8, "below_conduction_band_eV": 0.45}], "formation_energy_with_fermi_level_at_valence_band_top_eV": {"+1": -0.64, "0": null, "-1": 4.51, "-2": 7.57, "-3": 10.12}, "formation_energy_with_fermi_level_in_mid_gap_eV": null, "growth_for_these_energies": {"favours_the_defect": "most", "chemical_potentials_from_elements_at_0_K_eV": {"Tm": -4.33, "Ba": -4.5}, "in_equilibrium_with": ["elemental Si", "solid SiSe₂ (structure by analogy)", "solid BaTm₂Se₄ from the Materials Project"]}, "unpaired_electrons_outside_4f_shells": {"+1": 0, "0": 1, "-1": 0, "-3": 0}}, "structure": {"cell": {"a": 6.878, "b": 7.03, "c": 9.194, "beta": 109.24}, "sites": [["Ba", "2e", 0.2088, 0.25, 0.0415], ["Ba", "2e", 0.2956, 0.25, 0.5813], ["Si", "2e", 0.8007, 0.25, 0.2148], ["Se", "2e", 0.589, 0.25, 0.3595], ["Se", "2e", 0.6444, 0.25, 0.9534], ["Se", "4f", 0.0112, 0.5052, 0.277]], "relaxed_in": "r²SCAN+rVV10", "starting_structure": "a calculated one from the Materials Project"}, "ground_state": {"method": "r²SCAN+rVV10", "program": "our DFT code", "energy_above_hull_meV_per_atom": 0, "magnetic_order": "none"}, "notes_on_the_results": {"notes": ["Aligned by the mean electrostatic potential, HSE06's valence-band top lies 0.31 eV below r²SCAN+rVV10's, and its conduction-band bottom 0.18 eV above r²SCAN+rVV10's, whose gap is 2.76 eV with the supercell's settings. Unless it is said below, a deep level stays put while those edges move, so its depth changes by that edge's shift.", "The charges' crossing (+1/−1) lies 2.58 eV above the valence-band top. The level (−1/−3) takes more than one electron at once (negative U), and there the charge −2 lies 0.26 eV higher.", "At a charge of +1, it has 8 Se at 2.89 to 3.79 Å and 2 Si at 3.51 to 3.69 Å, where Ba had 9 Se at 3.22 to 3.70 Å and 2 Si at 3.66 to 3.85 Å (of which 1 Se is now 4.31 Å away), and lies 0.3 Å off the site. At a charge of −1, it has 8 Se at 2.91 to 3.44 Å and 2 Si at 3.40 to 3.94 Å, where Ba had 9 Se at 3.22 to 3.70 Å and 2 Si at 3.66 to 3.85 Å (of which 1 Se is now 4.30 Å away), and lies 0.4 Å off the site, and 3 Se atoms have moved 0.6 to 0.8 Å off their sites. At a charge of −3, it has 6 Se at 2.80 to 2.98 Å and 1 Si at 3.26 Å, where Ba had 9 Se at 3.22 to 3.70 Å and 2 Si at 3.66 to 3.85 Å (of which 1 Si is now 4.35 Å away and 3 Se are now 4.17 to 4.24 Å away), and lies 0.8 Å off the site, and 3 Se atoms have moved 0.9 Å off their sites. At a charge of 0 the defect has the localised electron. 26% of its orbital is on one Si, with 53% in all on three Se nearby. The Si's 4 bonds to Se, of 2.27 Å, lengthen by between 0.04 and 0.29 Å. The Si moves 0.23 Å relative to those neighbours.", "The following capture's numbers are only for information, and aren't settled, since the energy of one of its two charges isn't. At a charge of 0 the defect can capture a hole from the valence-band top, which frees 2.41 eV. The atoms then move, by 15.8 amu^½ Å in mass-weighted distance, and give 1.20 eV to phonons, so the emission peaks at 1.21 eV. Of that relaxation, 0.19 eV is the correction for the cell's size, mostly for the ions' polarisation beyond it. The motion and its forces are only those within the cell. By the forces that set off that motion, the phonons' mean energy is 20 meV, and so the Huang–Rhys factor is 60. That makes the band 0.36 eV wide at half its height in the cold, and 0.60 eV at 300 K. The two states' parabolas cross 0.30 eV up, which is the classical barrier to capture without light. Any error in HSE06's gap passes into these energies.", "At a charge of −3 at least one starting structure didn't settle, or rearranged the whole cell, and is left out. The 4f electrons of Tm are held in the core, so any band edge, level or trapping that they would bring is left out.", "At a charge of 0 the electron is loosely trapped. In our tests such ones came out up to 1.1 eV deeper than in HSE06, so that charge's energy and levels aren't settled. That charge may be the lowest in mid-gap, so the energy there isn't settled.", "These numbers aren't settled, and are only for information. The charges that came out stable are +1, 0, −1 and −3. With the Fermi level at the valence-band top, the formation energy came out at 1.76 eV at a charge of 0. A localised carrier's energy is from an orbital of the distorted cell without it, and moves with its band edge from r²SCAN to HSE06. Counted from the valence-band top, the runs put the level (+1/0) at 2.41 eV and the level (0/−1) at 2.75 eV. In mid-gap the formation energy came out at 0.98 eV.", "With the Fermi level less than 0.64 eV above the valence-band top its energy is below zero, so it would form until it had pushed the Fermi level back.", "By this method, the last electron at a charge of −3 is bound hardly more deeply, if at all, than one that traps itself in the perfect crystal, which gains 0.41 eV with its self-interaction avoided. So it may belong or pass to the host, and that charge may not be stable. Only the nearest neighbours are listed, so longer bonds may be left out. HSE06 often makes so wide a gap too narrow, by a few tenths of an eV or, in the widest, by over 2 eV, so levels may lie further from one edge or both than is given, and one just inside the true gap may be missed. The edges' error also passes into the formation energies of charged states, and of those with a shallow or localised carrier.", "The remaining notes are on the crystal's structure and ground state.", "Learned potentials relaxed some other structures of this formula and put them higher, and DFT didn't calculate them, so one may still be lower."]}, "run_times": {"this_property": ["Our DFT code, r²SCAN single point, 2 runs (14 atoms): 5 s (24 k-points) and 21 s (96 k-points) on 4 vCPUs.", "Our DFT code, r²SCAN single point with band energies, 4 runs (14 atoms): from 14 s (24 k-points, bands at 11 k-points) to 31 s (24 k-points, bands at 75 k-points) on 4 vCPUs, summing to 90 s.", "Our DFT code, HSE06 single point with band energies (14 atoms, 24 k-points, bands at 1 k-point): 2.8 min on 16 vCPUs (AMD EPYC).", "Our DFT code, r²SCAN DFPT Γ-point phonons, permittivity and Born charges with their ground state (14 atoms, 36 k-points, 96-point k-mesh for the density and further k-points of its own for the field's response): 2.9 min on 16 vCPUs (AMD EPYC).", "pydefect, finite-size charge corrections, 34 runs: 2 to 3 s each on 4 vCPUs (AMD EPYC), summing to 78 s.", "Its runs, timed or not, include those on the perfect crystal, and any on an element, but not those behind its hull of competing phases."]}}